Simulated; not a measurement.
{"formula": "Th3HgC", "space_group": "Pm-3m", "property": "Bader charges", "method": {"name": "r²SCAN, with Bader's analysis of the density", "program": "our DFT code", "known_error": "In our tests on over 100 crystals, our DFT code's and VASP's mean charges of an element differed by 0.01 e in the median, and by about 0.3 e at most, in perchlorates, where our DFT code's match a calculation with all the electrons."}, "notes": ["A Bader charge is not an oxidation state: in a salt it's usually smaller, and in an alloy it also counts how the atoms share the space.", "Our own script averages the atoms' charges, and gives any maximum of the density on a bond between two like atoms of a non-metal or metalloid to those atoms.", "Electrons between the atoms, as in an electride, count as an atom's unless the density has a maximum there.", "The values leave out spin–orbit coupling."], "caution": "The crystal's structure or ground state is in some doubt; see the notes after the results.", "structure": {"cell": {"a": 5.071}, "sites": [["Th", "3c", 0, 0.5, 0.5], ["Hg", "1a", 0, 0, 0], ["C", "1b", 0.5, 0.5, 0.5]], "relaxed_in": "r²SCAN", "starting_structure": "a calculated one, made by putting other elements into a structure from the Materials Project or the Crystallography Open Database and relaxing it with the learned potential PET-OMat"}, "values": {"mean_charges_e": {"Th": 1.32, "Hg": -1.78, "C": -2.2}, "mean_basin_volumes_Å3": {"Th": 26.4, "Hg": 36.4, "C": 14.8}}, "ground_state": {"method": "r²SCAN", "program": "our DFT code", "energy_above_hull_meV_per_atom": 72, "magnetic_order": "none"}, "notes_on_the_results": {"notes": ["The remaining notes are on the crystal's structure and ground state.", "The crystal lies 72 meV per atom above another structure of this formula, one from OQMD in space group Cmcm."]}, "run_times": {"this_property": ["Our DFT code, r²SCAN single point with Bader charges (5 atoms, 686 k-points): 15 s on 4 vCPUs (Intel Xeon)."]}}